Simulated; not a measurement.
{"formula": "Hf4Zn3Al", "space_group": "Pmm2", "property": "orbital make-up of the electronic states", "method": {"name": "r²SCAN, with Löwdin's projections of the states", "program": "our DFT code", "known_error": "In our tests on 61 crystals, our DFT code and VASP agreed within 0.05 eV on a centre and 1 point on a share nine times in ten, but another choice of orbitals often changes a share by 10 to 60% of itself, and typically moves a centre by 0.1 eV, or by 0.3 for an early metal's d and 0.7 for a metal's p."}, "notes": ["Our DFT code projects the states on free atoms' orbitals, made orthogonal by Löwdin's method, and our own script averages over energy, so counts and shares are approximate.", "A shell's centre is the mean energy of the middle 80% of its filled states, over all its element's atoms, and its marks are the means around their 10% and 90% points. Its count includes its share of the bonds, so a formally empty shell has one too.", "In our tests against measurement (in arXiv:1505.05245 and arXiv:2007.11150), r²SCAN put the d states of Zn and Cd 1.6 to 3.2 eV too high.", "Energies are from the Fermi level, and states are counted down to −17 eV. A shell may have gaps between its marks, so its centre is a mean and needn't be a level. Weight in a distant band can pull a mark far out, and the centre too.", "Densities of states are of both spins, and are converged to about 5%, except beside narrow peaks and in dips. Those at the Fermi level are averaged over about 0.1 eV, so beside a steep edge they take in its tail.", "The rest of the states lies in shells that aren't named, such as most elements' outer s, or in no orbital, as between the atoms. Most metals' empty p shells aren't projected on, so their neighbours' counts and shares take in part of that weight.", "These states are calculated without spin–orbit coupling, which would split Hf 5d."], "values": {"filled_shells": {"Hf 5d": {"electrons_per_atom": 3.3, "centre_eV": -1.65, "lower_mark_eV": -5.0, "upper_mark_eV": -0.2}, "Zn 3d": {"electrons_per_atom": 9.9, "centre_eV": -7.3, "lower_mark_eV": -7.6, "upper_mark_eV": -6.9}, "Al 3p": {"electrons_per_atom": 2.7, "centre_eV": -2.68, "lower_mark_eV": -6.4, "upper_mark_eV": -0.7}}, "states_at_the_fermi_level_per_eV_per_atom": 0.65, "mean_states_per_eV_per_atom_in_ranges_from_the_fermi_level": {"−1.5 to 0 eV": 0.83, "−0.3 to 0 eV": 0.89, "0 to 0.3 eV": 0.65, "0 to 1.5 eV": 0.51}, "shares_at_the_fermi_level_percent": {"Hf 5d": 80, "Al 3p": 4, "Zn 3d": 1, "the rest": 15}, "states_at_the_fermi_level_per_eV_per_atom_of_its_element": {"Hf 5d": 1.03, "Zn 3d": 0.024, "Al 3p": 0.21}}, "structure": {"cell": {"a": 3.293, "b": 4.125, "c": 10.782}, "sites": [["Hf", "1a", 0, 0, 0], ["Hf", "1b", 0, 0.5, 0.3365], ["Hf", "1c", 0.5, 0, 0.5059], ["Hf", "1d", 0.5, 0.5, 0.8322], ["Zn", "1a", 0, 0, 0.7358], ["Zn", "1b", 0, 0.5, 0.6006], ["Zn", "1c", 0.5, 0, 0.2391], ["Al", "1d", 0.5, 0.5, 0.1029]], "relaxed_in": "r²SCAN", "starting_structure": "a calculated one from the Alexandria database"}, "ground_state": {"method": "r²SCAN", "program": "our DFT code", "energy_above_hull_meV_per_atom": 29, "magnetic_order": "none"}, "notes_on_the_results": {"notes": ["Within 1.5 eV of the Fermi level the density of states, per eV and atom and averaged over about 0.1 eV, is highest (1.21) at −0.30 eV. It stays above half of that from −1.38 to +0.28 eV. Within 1.5 eV of the Fermi level it is lowest (0.36) at the upper end of that range."]}, "run_times": {"this_property": ["Our DFT code, r²SCAN single point with density of states (8 atoms, 396 k-points, 1,920-point k-mesh for the density of states): 58 s on 16 vCPUs (AMD EPYC)."]}}